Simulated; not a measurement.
{"title": "On LaF₃(0001), one La atom takes 1 H in exchange for the surface's halide", "sort": "ligand exchange", "process": "A model of a step in thermal atomic layer etching. Materials and reagents are varied systematically, so this pair needn't be a known or workable etch.", "surface": "LaF₃(0001). The reacting atom is one of the top La atoms, chosen for its low coordination. It starts with 9 F as neighbours, of which no F is terminal.", "notation": "Each energy is that of its equation's right side less the left, so it's negative where energy is released. What isn't in square brackets is a gas.", "series": [{"series": "On fluorides and fluorinated surfaces, a metal atom takes 1 H in exchange for the surface's halide", "what_changes": "the surface", "here": "LaF₃(0001)"}, {"series": "On LaF₃(0001), one La atom takes 1 of an anionic ligand in exchange for the surface's halide", "what_changes": "the ligand", "here": "H"}, {"series": "On LaF₃(0001), one La atom takes one H after another", "what_changes": "their number", "here": 1}], "method": {"slab": "The slab was cut from the crystal, at r²SCAN+rVV10's lattice, as a stoichiometric and nonpolar one whose ending the learned potential PET-MAD chose. Both its sides were relaxed in r²SCAN+rVV10 before its lowest atoms were held. For this record DFT relaxed all but the 24 held atoms of the slab's 108 (La₂₇F₈₁), in a periodic cell of 12.39 by 12.39 Å at 60° (1.33 nm²) that is 30 Å high.", "dft": "Plane-wave PAW DFT in our DFT code, with a cutoff of 570 eV (around which the plane waves fade out), the Γ point alone, Gaussian smearing of 0.02 eV and a dipole correction. Each gas is one molecule in a box, at the same cutoff. Structures were converged on r²SCAN+rVV10's own forces, to 0.03 eV/Å unless a doubt says otherwise, by our optimiser, in which a learned potential only chooses the next point. Each energy is then a single point with a search for lower electronic states, magnetic ones included. The values in HSE06-D3(BJ), rev-vdW-DF2, RPBE and ωB97M-V are such single points on r²SCAN+rVV10's structures, and not those methods' own minima or saddles. RPBE has no dispersion term, so can put a state that dispersion binds, as it does a large adsorbed molecule, far too high.", "search": "Each changed surface was searched with the potential PET-MAD-S 1.6, learned from r²SCAN without spin, with D3(BJ) added, in 144 to 480 relaxations from random starts, short hot dynamics, ligands placed anew and hops of anions. Only forms in which every ligand is whole and bonded to the reacting atom, and no other metal atom has moved by over 1.6 Å, were counted. Those counts include a deeper search, from new starts and with more moves of anions, for the surface without its La atom and 3 F. The vacancy was also searched without the limit on moves, which gained 0.1 eV at most. Molecules' shapes and spins were searched with the learned potential OrbMol-v2. DFT relaxed the lowest one or few of each, and its own lowest is given. A lower form may exist.", "crystal": "The bulk crystal is LaF₃ in the space group P-3c1, relaxed in r²SCAN+rVV10, with a 4×4×3 mesh of k-points."}, "known_errors": ["This sort missed our check against the temperatures at which chlorosilanes and TiCl₄ begin to etch fluoride powders, which tests only an order. Over 17 cases, the energy of an atom's whole removal from one flat face in r²SCAN+rVV10 put 28 of 38 like pairs (74%) in the measured order, where the mark was 75% and chance gives 50%. Those cases rest on seven slabs, and no other ligand or sort of surface was tested.", "A search with twice the effort and another seed led DFT to a form of one of the changed surfaces over 0.1 eV lower in 11 of 46 repeated cases (by up to 1.33 eV). Those repeats were made without any deeper search. On halides, slabs with 1.5 to 2.1 times the atoms changed 12 cases' energies by 0.076 eV on average (2.1% of their mean size), and by at most 0.22. VASP, on the same structures and where it found the same total moments, changed 26 cases' energies by 0.035 eV on average (1.3% of their mean size), and by at most 0.18. A finer k-mesh changed 24 cases' energies by 0.007 eV on average (0.2% of their mean size), and by at most 0.08.", "With two or more ligands on the atom, one search alone can miss a far lower form. ", "Molecules and crystals passed our check of the changes between like cases, against measured or tabulated enthalpies, which include the vibrations that these energies lack. r²SCAN+rVV10's mean errors, with their shares of the enthalpies' mean size, were 0.17 eV (5%) for 19 sublimations of halides, 0.10 eV (9%) for 13 gaseous dimers and adducts, 0.31 eV (33%) for 9 gas reactions that each exchange two to four F for Cl (half of it from InF₃ alone) and 0.33 eV (35%) for 4 reactions that form gaseous acetylacetonates. In the first two groups its values mostly lie above the enthalpies. On r²SCAN+rVV10's structures the four shares were 4, 8, 50 and 52% in HSE06-D3(BJ); 11, 10, 39 and 46% in rev-vdW-DF2; 43, 42, 41 and 53% in RPBE; 4, 5, 35 and 24% in ωB97M-V.", "Energies are electronic ones, extrapolated to no smearing, with no zero-point, thermal or entropy terms and no spin–orbit coupling. They hold for this slab and coverage, and the slab's size wasn't varied for this case.", "These are differences between minima. No barrier was calculated, nor any decomposition of the ligands, and each gas is the one written molecule, though some would condense or form larger ones."], "values": [{"quantity": "energy to take up the last ligand from its acid", "definition": "[the starting surface] + H₂ → [the surface with 1 H on its La atom and 1 F fewer] + HF", "eV": {"r²SCAN+rVV10": 2.3, "HSE06-D3(BJ)": 2.0, "rev-vdW-DF2": 2.15, "RPBE": 1.81, "ωB97M-V": 2.25}, "agreement": "The 4 methods with dispersion agree on the sign, and span 0.30 eV, or 13% of r²SCAN+rVV10's value. RPBE, without dispersion, has the same sign as r²SCAN+rVV10."}, {"quantity": "energy for the atom to leave with its ligands", "definition": "[the surface with 1 H on its La atom and 1 F fewer] → [the surface without its La atom and 3 F] + LaHF₂", "eV": {"r²SCAN+rVV10": 6.51, "HSE06-D3(BJ)": 6.2, "rev-vdW-DF2": 5.65, "RPBE": 3.64, "ωB97M-V": 6.65}, "agreement": "The 4 methods with dispersion agree on the sign, and span 1.00 eV, or 15% of r²SCAN+rVV10's value. RPBE, without dispersion, has the same sign as r²SCAN+rVV10."}, {"quantity": "energy for the atom to leave as its plain halide", "definition": "[the starting surface] → [the surface without its La atom and 3 F] + LaF₃", "eV": {"r²SCAN+rVV10": 6.3, "HSE06-D3(BJ)": 5.88, "rev-vdW-DF2": 5.32, "RPBE": 3.04, "ωB97M-V": 6.5}, "agreement": "The 4 methods with dispersion agree on the sign, and span 1.18 eV, or 19% of r²SCAN+rVV10's value. RPBE, without dispersion, has the same sign as r²SCAN+rVV10."}, {"quantity": "energy of the whole removal from this site", "definition": "[the starting surface] + H₂ → [the surface without its La atom and 3 F] + LaHF₂ + HF", "eV": {"r²SCAN+rVV10": 8.81, "HSE06-D3(BJ)": 8.2, "rev-vdW-DF2": 7.81, "RPBE": 5.44, "ωB97M-V": 8.9}, "agreement": "The 4 methods with dispersion agree on the sign, and span 1.09 eV, or 12% of r²SCAN+rVV10's value. RPBE, without dispersion, has the same sign as r²SCAN+rVV10."}, {"quantity": "energy of the whole removal from the bulk crystal", "definition": "[one La atom's share of the bulk crystal] + H₂ → LaHF₂ + HF", "eV": {"r²SCAN+rVV10": 7.08, "HSE06-D3(BJ)": 6.74, "rev-vdW-DF2": 6.42, "RPBE": 4.78, "ωB97M-V": 7.13}, "agreement": "The 4 methods with dispersion agree on the sign, and span 0.71 eV, or 10% of r²SCAN+rVV10's value. RPBE, without dispersion, has the same sign as r²SCAN+rVV10."}, {"quantity": "energy to take up the last ligand from another reagent", "definition": "[the starting surface] + SiH₄ → [the surface with 1 H on its La atom and 1 F fewer] + SiH₃F", "eV": {"r²SCAN+rVV10": 1.15, "HSE06-D3(BJ)": 1.01, "rev-vdW-DF2": 1.05, "RPBE": 0.83, "ωB97M-V": 1.15}, "agreement": "The 4 methods with dispersion agree on the sign, and span 0.14 eV, or 12% of r²SCAN+rVV10's value. RPBE, without dispersion, has the same sign as r²SCAN+rVV10."}, {"quantity": "energy of the whole removal from this site by that reagent", "definition": "[the starting surface] + SiH₄ → [the surface without its La atom and 3 F] + LaHF₂ + SiH₃F", "eV": {"r²SCAN+rVV10": 7.65, "HSE06-D3(BJ)": 7.2, "rev-vdW-DF2": 6.71, "RPBE": 4.47, "ωB97M-V": 7.8}, "agreement": "The 4 methods with dispersion agree on the sign, and span 1.09 eV, or 14% of r²SCAN+rVV10's value. RPBE, without dispersion, has the same sign as r²SCAN+rVV10."}], "notes": ["With 1 H, 1 H lies under the surface, and no way there was calculated. So that state's energy isn't that of binding on top."], "states": {"about": "All of these are r²SCAN+rVV10's, unless a key names another method. An atom's number is its place in the cell, and a bonded neighbour is any atom within about 1.3 times the sum of the covalent radii. A slab's gap and edges are those of the whole thin slab at its k-points, surface states and underside included, so they aren't the material's own. Where a molecule has no bound empty level, its LUMO is a state of its box. The dipole is the whole cell's, and is positive where its positive end is on top. Numbers differ from state to state. Positions are those of the reacting atom, its ligands and their bonded neighbours, or of the atoms around a vacancy, with the vacuum along +z.", "each": [{"state": "the starting surface", "formula": "La₂₇F₈₁", "bonded_neighbours_Å": {"La27": "9 F at 2.37 to 2.97"}, "bonds_that_tie_it_to_the_surface_Å": {"La27": [2.37, 2.41, 2.42, 2.43, 2.48, 2.49, 2.51, 2.59, 2.97]}, "bader_charges_e": {"La27": 2.39}, "gap_eV": {"r²SCAN+rVV10": 6.93, "HSE06-D3(BJ)": 9.03}, "band_edges_from_the_vacuum_eV": {"r²SCAN+rVV10": {"highest_filled": -8.97, "lowest_empty": -2.04}, "HSE06-D3(BJ)": {"highest_filled": -10.04, "lowest_empty": -1.01}}, "dipole_e_Å": 0.01, "positions_Å": "La27 4.07 2.27 14.47; F65 6.55 1.16 13.26; F75 4.26 2.13 12.07; F83 3.93 4.47 13.26; F84 1.91 1.52 13.26; F85 4.13 0.00 13.67; F86 2.06 3.58 15.10; F87 6.19 3.58 14.66; F98 5.65 0.96 15.67; F99 2.54 0.83 15.67"}, {"state": "the surface with 1 H on its La atom and 1 F fewer", "formula": "La₂₇HF₈₀", "other_starts_relaxed_by_dft_lie_higher_by_eV": [0.16, 0.17, 0.23], "bonded_neighbours_Å": {"La27": "H108 2.32, 8 F at 2.37 to 2.77"}, "bonds_that_tie_it_to_the_surface_Å": {"La27": [2.37, 2.38, 2.41, 2.5, 2.51, 2.53, 2.7, 2.77]}, "ligands'_bonds_to_metal_atoms_Å": ["H: H108–La7 2.32, H108–La14 2.32, H108–La27 2.32"], "rise_from_its_starting_place_Å": -0.01, "bader_charges_e": {"La27": 2.33, "H108": -0.58}, "gap_eV": {"r²SCAN+rVV10": 5.07, "HSE06-D3(BJ)": 6.67}, "band_edges_from_the_vacuum_eV": {"r²SCAN+rVV10": {"highest_filled": -7.2, "lowest_empty": -2.13}, "HSE06-D3(BJ)": {"highest_filled": -7.78, "lowest_empty": -1.1}}, "dipole_e_Å": -0.07, "positions_Å": "La7 6.07 -1.11 14.47; La14 2.20 -1.12 14.47; La27 4.12 2.23 14.47; F65 6.44 1.29 13.28; F75 4.17 2.00 12.07; F83 4.08 4.45 13.24; F84 1.86 1.36 13.28; F85 2.06 3.57 14.95; F86 6.20 3.58 14.85; F97 5.65 0.89 15.69; F98 2.59 0.87 15.69; H108 4.13 0.00 13.82"}, {"state": "H₂", "formula": "H₂", "bonded_neighbours_Å": {"H1": "H2 0.74"}, "bader_charges_e": {"H1": 0.0, "H2": 0.0}}, {"state": "HF", "formula": "HF", "bonded_neighbours_Å": {"H1": "F2 0.92"}, "bader_charges_e": {"H1": 0.72, "F2": -0.72}}, {"state": "the surface without its La atom and 3 F", "formula": "La₂₆F₇₈", "other_starts_relaxed_by_dft_lie_higher_by_eV": [0.05, 0.15], "bonded_neighbours_Å": {"F82": "La15 2.37, La26 2.47, La14 2.67", "F73": "La25 2.37, La26 2.58, La24 2.66", "F81": "La5 2.45, La24 2.46, La22 2.61", "F94": "La7 2.43, La19 2.55, La25 2.61", "F84": "La19 2.33, La22 2.37", "F83": "La7 2.31, La14 2.42", "F95": "La14 2.32, La15 2.37", "La15": "8 F at 2.37 to 2.96"}, "gap_eV": {"r²SCAN+rVV10": 6.39, "HSE06-D3(BJ)": 8.53}, "dipole_e_Å": 0.2, "positions_Å": "La15 0.14 2.26 14.46; F73 4.30 2.24 11.92; F81 4.04 4.77 13.41; F82 2.01 1.29 13.35; F83 4.10 -0.75 15.29; F84 -5.83 3.83 15.07; F94 6.53 1.07 13.49; F95 1.17 0.60 15.81"}, {"state": "LaHF₂", "formula": "LaHF₂", "bonded_neighbours_Å": {"La1": "F3 2.09, F4 2.09, H2 2.13"}, "bader_charges_e": {"La1": 2.12, "H2": -0.65, "F3": -0.73, "F4": -0.73}, "homo_lumo_gap_eV": {"r²SCAN+rVV10": 3.72, "HSE06-D3(BJ)": 4.06}, "positions_Å": "La1 7.46 8.03 7.89; H2 7.06 6.32 6.70; F3 7.95 9.65 6.68; F4 8.94 7.59 9.30"}, {"state": "LaF₃", "formula": "LaF₃", "bonded_neighbours_Å": {"La1": "F2 2.10, F3 2.10, F4 2.10"}, "bader_charges_e": {"La1": 2.24, "F4": -0.75}}, {"state": "SiH₄", "formula": "SiH₄", "bonded_neighbours_Å": {"Si1": "H2 1.48, H4 1.48, H3 1.48, H5 1.48"}, "bader_charges_e": {"Si1": 2.77, "H5": -0.69}}, {"state": "SiH₃F", "formula": "SiH₃F", "bonded_neighbours_Å": {"Si1": "H3 1.48, H2 1.48, H4 1.48, F5 1.60"}, "bader_charges_e": {"Si1": 2.96, "H4": -0.7, "F5": -0.87}}]}, "run_times": ["r²SCAN+rVV10 relaxation in our DFT code, with the learned potential PET-MAD choosing the steps, 11 runs (104 to 108 atoms): 36 to 122 s each on 16 vCPUs (AMD EPYC, Intel Xeon).", "r²SCAN+rVV10 single point in our DFT code, with a search for lower electronic states, 11 runs (104 to 108 atoms): 54 to 165 s each on 16 vCPUs (AMD EPYC, Intel Xeon).", "search for low forms with the learned potential PET-MAD and D3(BJ), 5 runs (104 to 108 atoms): 1,409 to 3,701 s each on 16 vCPUs (AMD EPYC, Intel Xeon).", "search for low forms with the learned potential PET-MAD and D3(BJ) (108 atoms): 1,878 s on 32 vCPUs (AMD EPYC).", "rev-vdW-DF2 single point in our DFT code, with a search for lower electronic states, 4 runs (104 to 108 atoms): 42 to 260 s each on 16 vCPUs (AMD EPYC, Intel Xeon).", "RPBE single point in our DFT code, with a search for lower electronic states, 4 runs (104 to 108 atoms): 34 to 45 s each on 16 vCPUs (AMD EPYC).", "HSE06-D3(BJ) single point in our DFT code, with a search for lower electronic states, 2 runs (104 to 108 atoms): 15 to 16 s each on one H100.", "ωB97M-V single point in our DFT code, with a search for lower electronic states, 3 runs (104 to 108 atoms): 33 to 36 s each on one H200.", "HSE06-D3(BJ) single point in our DFT code, with a search for lower electronic states (108 atoms): 775 s on 16 vCPUs (Intel Xeon).", "ωB97M-V single point in our DFT code, with a search for lower electronic states (108 atoms): 1,922 s on 16 vCPUs (Intel Xeon).", "search for a molecule's low forms with the learned potential OrbMol-v2, 6 runs (2 to 5 atoms): 13 to 17 s each on 8 vCPUs (AMD EPYC).", "r²SCAN+rVV10 relaxation of a molecule in our DFT code, with the learned potential OrbMol-v2 choosing the steps, 6 runs (2 to 5 atoms): 10 to 37 s each on 16 vCPUs (AMD EPYC, Intel Xeon).", "r²SCAN+rVV10 single point of a molecule in our DFT code, with a search for lower electronic states, 6 runs (2 to 5 atoms): 30 to 252 s each on 8 vCPUs (AMD EPYC, Intel Xeon).", "rev-vdW-DF2 single point of a molecule in our DFT code, with a search for lower electronic states, 6 runs (2 to 5 atoms): 16 to 81 s each on 8 vCPUs (AMD EPYC, Intel Xeon).", "RPBE single point of a molecule in our DFT code, with a search for lower electronic states, 6 runs (2 to 5 atoms): 8 to 49 s each on 8 vCPUs (AMD EPYC, Intel Xeon).", "HSE06-D3(BJ) single point of a molecule in our DFT code, with a search for lower electronic states, 6 runs (2 to 5 atoms): 19 to 113 s each on 8 vCPUs (AMD EPYC, Intel Xeon).", "ωB97M-V single point of a molecule in our DFT code, with a search for lower electronic states, 6 runs (2 to 5 atoms): 66 to 252 s each on 8 vCPUs (AMD EPYC, Intel Xeon).", "HSE06-D3(BJ) single point in our DFT code, with a search for lower electronic states (104 atoms): 16 s on one H200.", "r²SCAN+rVV10 single point of the bulk crystal in our DFT code, with a search for lower electronic states (24 atoms): 11 s on 16 vCPUs (AMD EPYC).", "rev-vdW-DF2 single point of the bulk crystal in our DFT code, with a search for lower electronic states (24 atoms): 9 s on 16 vCPUs (AMD EPYC).", "RPBE single point of the bulk crystal in our DFT code, with a search for lower electronic states (24 atoms): 9 s on 16 vCPUs (AMD EPYC).", "HSE06-D3(BJ) single point of the bulk crystal in our DFT code, with a search for lower electronic states (24 atoms): 364 s on 16 vCPUs (AMD EPYC).", "ωB97M-V single point of the bulk crystal in our DFT code, with a search for lower electronic states (24 atoms): 36 s on one H200."]}